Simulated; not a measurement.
{"formula": "Ag2ZnSnTe3S", "space_group": "Cm", "property": "lattice thermal conductivity", "of": {"temperature_K": 600}, "method": {"name": "the phonons' Boltzmann equation with three-phonon, four-phonon and isotope scattering but none by electrons, and wave-like tunnelling between branches, on forces from r²SCAN+rVV10", "program": "The DFT code, phono3py 4.13 and FourPhonon 1.3, with our own scripts for the force constants", "known_error": "In our tests near 300 K, some in PBEsol, crystals that were too anharmonic for this method or had imaginary modes came out at 0.3 to 4 times the measured value."}, "notes": ["Te and S are ordered here on sites with like surroundings, over which a real sample may mix them at random. The conductivity is the ordered model's. Scattering by disorder is left out, so the disordered alloy's may be several times lower, above all where it mixes unlike masses.", "An element's sites are numbered in the order in which the structure lists them.", "The supercells' electrons are smeared by 0.2 eV, which weakens any anomaly that comes from the Fermi surface.", "Wavevectors q are in the reciprocal axes of the conventional cell.", "The values leave out spin–orbit coupling.", "The remaining notes are on the crystal's structure and ground state.", "r²SCAN+rVV10 puts Cu's and Ag's filled d levels too high, so such a compound's gap is typically 0.6 to 1.1 eV too narrow, and can close."], "caution": "Some of these results are doubtful; see the notes after them.", "values": {"conductivity_W_per_m_K": null}, "structure": {"cell": {"a": 8.418, "b": 8.656, "c": 7.628, "beta": 123.26}, "sites": [["Ag", "4b", 0, 0.2216, 0], ["Zn", "2a", 0.4659, 0, 0.4602], ["Sn", "2a", 0.9992, 0, 0.4731], ["Te", "2a", 0.6027, 0, 0.2151], ["Te", "4b", 0.1098, 0.262, 0.721], ["S", "2a", 0.1317, 0, 0.2521]], "relaxed_in": "r²SCAN+rVV10", "starting_structure": "a calculated one from the Open Quantum Materials Database"}, "ground_state": {"method": "r²SCAN+rVV10", "program": "dft", "energy_above_hull_meV_per_atom": 100, "magnetic_order": "none"}, "notes_on_the_results": {"notes": ["The conductivity isn't settled, since in displacements as large as thermal motion's at 600 K the cubic forces are 34.2% of the harmonic ones, and we trust force constants of the lattice at rest only up to 30%. The fitted force constants give no imaginary phonon.", "Its phonons' widths are on average 12.8% of their frequencies, where we trust this perturbation theory only up to 8%. Without four-phonon scattering, whose calculated rates are unsure once they are so high, the mean width would be 7.0%. The solution itself came to 0.50 W/(m K), as a mean over directions. That and the figures below may be far off, and count as no values. In our tests, crystals that were too anharmonic mostly came out at 0.4 to 0.9 times their measured conductivities, but CuI at 4 times. The force constants were fitted to the forces in 178 randomly displaced supercells, without the long-range forces of Born charges, which need a gap.", "By direction, the solution came to 0.59 W/(m K) along a, 0.51 along b and 0.47 along c, and its principal values are 0.41, 0.51 and 0.59. The lowest lies 3° from the normal to a and b.", "In r²SCAN+rVV10 the crystal has no gap, or one of under 0.1 eV. Heat that electrons carry, which is most of a good metal's, is left out, and so is their scattering of phonons. In our test, InAs, InSb and black phosphorus, whose calculated gaps are under 0.1 eV, came within 13% of their measured conductivities. Cu, TiC and θ-TaN came within 15% of the lattice's part in published calculations that have that scattering, but W was 4 times as high. Al was about 2 to 3.5 times as high as published even without it. TiN, HfN, TaC and NbC, which were checked for their high values, were 4 to 9 times as high as published lattice parts.", "The heat capacity is 1.41 MJ/(m³ K). In displacements as large as classical thermal motion's, the cubic forces are 34% of the harmonic ones. The strongest bonds set that figure, which says little of a loosely held atom. Over all the modes, most of which carry little heat, the phonons' widths are on average 12.8% of their frequencies, and would be 7.0% without four-phonon scattering. Four-phonon collisions make 41% of the scattering of those that carry the heat.", "Half of the heat is carried by phonons below 23 cm⁻¹, and nine tenths below 73, in a spectrum that reaches 303 and whose widest gap runs from 190 to 238. Half is carried by free paths of over 6.5 nm, in modes that hold 0.77% of the heat capacity. Half is carried by phonons that are faster than 1.5 km/s, and half by those that live longer than 5.3 ps. These medians follow whichever modes still carry the heat, so more scattering can raise them.", "By frequency, in steps of 10 cm⁻¹ from zero, the shares of the heat are 17, 27, 15, 9, 9, 8, 4, 5 and 3%, with 3% above 90. By branch, counted from the lowest at each wavevector, the first 6 carry 23, 25, 15, 5, 5 and 4%, and the other 18 together 24%.", "These are the 8 modes with the largest shares of the heat on this mesh of 1,458 wavevectors, each with its number of equivalent wavevectors, its frequency, speed and lifetime, and their joint share: branch 1 at q = (1/9, 1/9, −1/9), ×4, 10 cm⁻¹, 1.7 km/s, 39 ps, 2.4%; branch 1 at q = (1/9, 0, −1/9), ×2, 7 cm⁻¹, 1.4 km/s, 80 ps, 2.2%; branch 2 at q = (0, 1/9, 0), ×2, 8 cm⁻¹, 1.8 km/s, 60 ps, 2.1%; branch 3 at q = (0, 0, 1/9), ×2, 19 cm⁻¹, 3.3 km/s, 14 ps, 2.0%; branch 3 at q = (1/9, 1/9, 0), ×4, 22 cm⁻¹, 3.1 km/s, 9.7 ps, 2.0%; branch 1 at q = (1/9, 1/9, 0), ×4, 10 cm⁻¹, 1.7 km/s, 30 ps, 1.9%; branch 3 at q = (0, 1/9, 0), ×2, 15 cm⁻¹, 3.4 km/s, 14 ps, 1.8%; branch 2 at q = (1/9, 0, 0), ×2, 8 cm⁻¹, 1.6 km/s, 50 ps, 1.7%. The modes nearest Γ also stand for the longer waves that the mesh misses, so their shares, and those of the lowest frequencies, depend on the mesh. The four-phonon rates are sampled at random, so the lifetime and share of a mode that is scattered mostly that way can be far off.", "It would be 57% higher without four-phonon scattering, the same with one isotope of each element, and the same by relaxation times, which treat every collision as resisting the flow. Tunnelling between modes gives 30% of it, or 0.15 W/(m K), which is left out of the shares of the heat above. Our own correction for the longest sound waves, which phono3py's mesh samples poorly, gives 9% of the conductivity. In grains of 100 nm, whose walls scatter every phonon, it is 0.44 W/(m K), or 88% as much. That includes 0.15 W/(m K) of tunnelling, which was calculated again with the walls' scattering added to the modes' widths. Of the heat in those grains, tunnelling aside, half is carried below 30 cm⁻¹ and nine tenths below 77, and the lowest three branches carry 55%. With tunnelling, the conductivity within such a grain is 0.52 W/(m K) along a, 0.45 along b and 0.40 along c. Tunnelling isn't calculated again for the mean values without four-phonon scattering and with one isotope of each element, but is held at 0.15 W/(m K).", "By the fitted force constants, the lowest optical mode at Γ is 29 cm⁻¹, moving the atoms mostly along a, with 33% of its kinetic energy on Te (20% on Te1 and 12% on Te2), 32% on Ag, 18% on Sn and 14% on Zn; and the lowest mode of the waves that double the cell, at q = (1, 0, 1/2), is 17 cm⁻¹, moving the atoms mostly along a, with 57% of its kinetic energy on Ag and 43% on Te (43% on Te2). Under 40 cm⁻¹ the fit can be off by tens of cm⁻¹, and can hide a weak instability. A mode can be low because its atoms are heavy, so these shares needn't show which atom is held most loosely.", "At 600 K its phonons are strongly damped. Heat then also shifts their frequencies, which is left out, and can change the value by a third or more.", "A separate calculation of its harmonic spectrum, by frozen waves, found no imaginary mode at its own wavevectors."]}, "run_times": {"this_property": ["Drawing of randomly displaced supercells: 1 s on 4 vCPUs (AMD EPYC).", "r²SCAN+rVV10 single point, 182 runs: from 9 s (32 atoms, 16 k-points) to 95 s (40 atoms, 60 k-points) on 16 vCPUs (AMD EPYC), summing to 77 min.", "phono3py and FourPhonon, phonon Boltzmann transport with three-phonon scattering and randomly sampled four-phonon processes, after a fit of force constants to given forces (8 atoms, 1,458 three-phonon q-points): 12 min on 16 vCPUs (AMD EPYC).", "Together these used 24 vCPU-hours."]}}